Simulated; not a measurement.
{"formula": "Zr2NiAs2", "space_group": "P6_3/mmc", "property": "surface energy and work function", "of": {"face": "(1 0 -1 0)", "termination": "As (out of Zr2As), with 2 Zr (out of Zr2As) at 1.13 Å and Ni2As2 at 2.26 Å beneath it as cut"}, "method": {"name": "r²SCAN on a slab", "program": "dft", "known_error": "In our r²SCAN tests, work functions were 0.2 eV too low on average and up to 0.7 (37 faces of 16 crystals), and five elements' mean surface energies within 21% of measurement; compounds' are untested."}, "notes": ["The slab has no spin, so any moment that Ni would take up at the face is left out.", "The surface stress is rough: in our test on one face of a metal, it went from 0.8 to 1.9 N/m with the mesh and the thickness.", "The cut isn't flat, but goes round some atoms.", "The cut breaks 15.4 Zr–As (2.70 to 2.90 Å), 7.7 Ni–As (2.26 Å), 7.7 Zr–Ni (2.90 Å) and 7.7 Zr–Zr (3.73 Å) bonds per nm², for the two new faces together.", "The slab is bare and stoichiometric. A learned potential (PET-OMat) chose its cut and starting positions, from which r²SCAN relaxed it. A reconstruction may have been missed, and no other thickness was tried."], "structure": {"cell": {"a": 3.906, "c": 13.258}, "sites": [["Zr", "4f", "1/3", "2/3", 0.6122], ["Ni", "2b", 0, 0, 0.25], ["As", "2a", 0, 0, 0], ["As", "2c", "1/3", "2/3", 0.25]], "relaxed_in": "r²SCAN", "starting_structure": "a calculated one from the Materials Project", "slab": {"atoms": 40, "thickness_A": 13.5, "surface_cell": {"a": 3.91, "b": 13.26, "gamma": 90.0}}}, "values": {"surface_energy_J_per_m2": 1.55, "work_function_eV": 4.21, "tensile_surface_stress_averaged_over_directions_N_per_m": 3.1, "outer_atoms_move_out_from_slab_middle_A": {"As": -0.07}}, "ground_state": {"method": "r²SCAN", "program": "dft", "energy_above_hull_meV_per_atom": 0, "magnetic_order": "none"}, "run_times": {"this_property": ["The learned potential PET-OMat, first guess at the structure, which DFT may not use (10 atoms): 13 s on 4 vCPUs (AMD EPYC).", "The learned potential PET-OMat, screening and relaxations of candidate slabs, 3 runs (at most 112 atoms): from 31 s (1 face) to 3.2 min (14 faces) on 16 vCPUs, summing to 5.2 min.", "r²SCAN relaxation in a fixed cell, 5 runs (cell with vacuum): from 12 s (10 atoms, 100 k-points, 5 steps) to 3.2 min (50 atoms, 20 k-points, 8 steps) on 16 vCPUs (AMD EPYC), summing to 6.4 min.", "r²SCAN single point, 6 runs: from 27 s (20 atoms, 112 k-points, cell with vacuum) to 80 s (10 atoms, 1,176 k-points) on 16 vCPUs (AMD EPYC), summing to 5.2 min.", "r²SCAN single point, 3 runs (10 atoms): from 24 s (980 k-points) to 96 s (1,400 k-points) on 4 vCPUs (AMD EPYC), summing to 2.6 min.", "Together these used 4.7 vCPU-hours.", "These runs were for 5 cuts of its faces together."]}}